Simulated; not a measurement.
{"material": "6 layers of WSe₂, stacked as AbA CaC AbA CaC AbA BcB", "series": ["6 layers of WSe₂: the stacking changes"], "method": "Plane-wave PAW DFT in VASP, with static nuclei and a dipole correction, for a free-standing stack. It's relaxed in r²SCAN+rVV10 at 380 eV and 12×12 k-points, and again in each of rev-vdW-DF2, optB86b-vdW and LDA, on that method's own lattice. The lattice is the lone layer's. HSE06-D3(BJ) gives single points on the r²SCAN+rVV10 structures, at 350 eV and 6×6 k-points. Levels are generalised Kohn–Sham ones, on the mesh and the lines of symmetry, or for HSE06 on its mesh and at the main method's edges and valleys. Spin–orbit coupling is left out unless it's named, and starts with spin were tried in r²SCAN+rVV10. Each layer's type of structure is assumed, and it may never have been made in that form. The stacking is chosen, and keeps its threefold symmetry. It needn't be the lowest. The FFT grids are set by hand, so that compared runs share them, and VASP warns wherever one is under its accurate size.", "definitions": "A stacking's letters are its planes' sites from the bottom, with capitals for the anions and a space between layers. Two layers are parallel if the sites run the same way from the first plane of each to its second. The binding energy is against the layers alone on the same lattice, per area of one interface, and a spacing is between the facing planes of atoms. The potential's step is the electrostatic potential in the vacuum above less that below, and so is positive where the dipole points up. An electron's vacuum level is that much higher below than above. The polarisation is the dipole per area, which is ε₀ times the step. The moved electrons are those that cross the middle of a gap as the layers are put together.", "known_errors": ["Against measurements, r²SCAN+rVV10's mean absolute error, as a share of their mean, is 16% for the steps of BN's and four dichalcogenides' parallel stacks of 2 to 6 layers (chiefly Wang et al., arXiv:2108.07659, and Cao et al., arXiv:2407.20303; 14 values, mostly too low; 18% in changes between like cases, with 13 of 16 the right way; mark met); 0.3% for hexagonal layers' lattice constants, against their bulk crystals' (11 values, mostly too high; 2.2% in changes between like cases, with 53 of 53 the right way; mark met); 1.6% for the distances between layers' middles, against their bulk crystals' (13 values, mostly too high; 3.4% in changes between like cases, with 67 of 67 the right way; mark met). The marks are our own, and were set beforehand.", "r²SCAN+rVV10's steps are 10% off measured ones in bilayers and 20% in thicker stacks, for BN and dichalcogenides. It puts MoS₂'s above those of WS₂, MoSe₂ and WSe₂, where the one study of all four puts it lowest.", "The LDA has no long-range dispersion. Its binding energies in an early sample of bilayers differ from r²SCAN+rVV10's by 34% (144 cases, mostly below, and 50% at worst).", "Band edges and gaps weren't checked against measurements. These methods' gaps, HSE06's included, are usually under a free layer's quasiparticle gap."], "layers": [{"layer": "WSe₂", "structure": "trigonal prismatic (H)", "r²SCAN+rVV10": {"own_lattice_constant_A": 3.303, "strain_percent": 0.0, "size_of_its_own_step_V": 0.0}}], "each_layer_against_the_one_below": ["parallel", "parallel", "parallel", "parallel", "parallel"], "lattice_constant_A": {"r²SCAN+rVV10": 3.303, "rev-vdW-DF2": 3.299, "optB86b-vdW": 3.297, "LDA": 3.252}, "binding_energy_meV_per_A2": {"r²SCAN+rVV10": 21.92, "LDA": 12.43}, "spacings_from_the_bottom_A": {"r²SCAN+rVV10": [3.274, 3.265, 3.264, 3.265, 3.275], "rev-vdW-DF2": [3.184, 3.183, 3.184, 3.184, 3.184], "optB86b-vdW": [3.196, 3.195, 3.195, 3.195, 3.195], "LDA": [3.079, 3.086, 3.088, 3.087, 3.077]}, "potential's_step_mV": {"r²SCAN+rVV10": -49.2, "rev-vdW-DF2": -53.7, "optB86b-vdW": -51.1, "LDA": -65.9, "HSE06-D3(BJ)": -46.5}, "methods_agree_on_its_sign": "yes", "polarisation_pC_per_m": {"r²SCAN+rVV10": -0.436, "rev-vdW-DF2": -0.475, "optB86b-vdW": -0.452, "LDA": -0.583, "HSE06-D3(BJ)": -0.412}, "rise_of_the_mean_potential_at_the_atoms_from_each_layer_to_the_next_mV": {"r²SCAN+rVV10": [54.1, -46.7, 47.0, -48.6, -54.9], "rev-vdW-DF2": [61.0, -50.3, 50.3, -52.4, -62.3], "rev-vdW-DF2 with spin–orbit coupling": [60.0, -49.4, 49.4, -51.8, -61.5], "optB86b-vdW": [57.6, -47.8, 47.9, -49.9, -58.8], "LDA": [76.4, -61.2, 60.9, -63.6, -78.3], "HSE06": [51.8, -44.2, 44.4, -45.9, -52.5]}, "electrons_moved_up_across_each_gap_1e12_per_cm2": {"r²SCAN+rVV10": [-1.53, 1.5, -1.5, 1.49, 1.5]}, "gap_eV": {"r²SCAN+rVV10": 1.223, "rev-vdW-DF2": 1.036, "rev-vdW-DF2 with spin–orbit coupling": 0.872, "optB86b-vdW": 1.061, "LDA": 0.952, "HSE06": 1.613}, "valence_and_conduction_edges_against_the_vacuum_above_eV": {"r²SCAN+rVV10": [-5.119, -3.896], "rev-vdW-DF2": [-5.149, -4.114], "rev-vdW-DF2 with spin–orbit coupling": [-5.085, -4.213], "optB86b-vdW": [-5.109, -4.048], "LDA": [-5.145, -4.193], "HSE06": [-5.288, -3.675]}, "their_places": {"r²SCAN+rVV10": ["Γ, with 2%, 13%, 27%, 28%, 23% and 7% on the layers from the bottom", "0.56 of the way from Γ to K, with 6%, 22%, 26%, 30%, 14% and 3% on the layers from the bottom"], "rev-vdW-DF2 with spin–orbit coupling": ["K, with 0%, 0%, 0%, 0%, 1% and 99% on the layers from the bottom", "0.56 of the way from Γ to K, with 7%, 22%, 24%, 30%, 14% and 3% on the layers from the bottom"], "HSE06": ["Γ, with 2%, 13%, 27%, 29%, 22% and 6% on the layers from the bottom", "0.56 of the way from Γ to K, with 6%, 21%, 26%, 29%, 14% and 3% on the layers from the bottom"]}, "r²SCAN+rVV10_structure": {"cell_A": [[2.8606, -1.6516, 0.0], [2.8606, 1.6516, 0.0], [0.0, 0.0, 51.0]], "fractional_positions": {"Se": "0.0000 0.0000 0.1436; 0.0000 0.0000 0.2090; 0.6667 0.6667 0.2732; 0.6667 0.6667 0.3386; 0.0000 0.0000 0.4026; 0.0000 0.0000 0.4680; 0.6667 0.6667 0.5320; 0.6667 0.6667 0.5974; 0.0000 0.0000 0.6614; 0.0000 0.0000 0.7268; 0.3333 0.3333 0.7910; 0.3333 0.3333 0.8564", "W": "0.3333 0.3333 0.1763; 0.0000 0.0000 0.3059; 0.3333 0.3333 0.4353; 0.0000 0.0000 0.5647; 0.3333 0.3333 0.6941; 0.6667 0.6667 0.8237"}}, "run_times": ["r²SCAN+rVV10 relaxation in VASP, 3 runs (3 atoms): 64 to 159 s each on 8 vCPUs (AMD EPYC).", "r²SCAN+rVV10 relaxation in VASP (18 atoms): 1,172 s on 16 vCPUs (AMD EPYC).", "r²SCAN+rVV10 single point and bands in VASP (18 atoms): 522 s on 32 vCPUs (AMD EPYC).", "rev-vdW-DF2 relaxation in VASP, 2 runs (3 atoms): 74 to 81 s each on 8 vCPUs (AMD EPYC).", "rev-vdW-DF2 relaxation in VASP (18 atoms): 784 s on 16 vCPUs (Intel Xeon).", "rev-vdW-DF2 single point and bands in VASP (18 atoms): 301 s on 32 vCPUs (AMD EPYC).", "rev-vdW-DF2 single point and bands with spin–orbit coupling in VASP (18 atoms): 1,533 s on 32 vCPUs (AMD EPYC).", "optB86b-vdW relaxation in VASP, 2 runs (3 atoms): 79 to 81 s each on 8 vCPUs (AMD EPYC, Intel Xeon).", "optB86b-vdW relaxation in VASP (18 atoms): 527 s on 16 vCPUs (AMD EPYC).", "optB86b-vdW single point and bands in VASP (18 atoms): 296 s on 32 vCPUs (AMD EPYC).", "LDA relaxation in VASP, 2 runs (3 atoms): 29 to 35 s each on 8 vCPUs (AMD EPYC).", "LDA relaxation in VASP (18 atoms): 826 s on 16 vCPUs (AMD EPYC).", "LDA single point and bands in VASP (18 atoms): 250 s on 32 vCPUs (AMD EPYC).", "r²SCAN+rVV10 single points with spin in VASP (18 atoms): 1,904 s on 16 vCPUs (AMD EPYC).", "r²SCAN+rVV10 single points of the layers, together and alone, in VASP (18 atoms): 1,086 s on 16 vCPUs (AMD EPYC).", "HSE06-D3(BJ) single point in VASP (18 atoms): 1,867 s on 32 vCPUs (AMD EPYC)."]}